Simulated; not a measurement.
{"formula": "Pd6Ag5Au", "space_group": "Cmmm", "property": "Mössbauer parameters", "of": {"nucleus": "197Au"}, "method": {"name": "r²SCAN", "program": "dft", "known_error": "Those of linear gold(I) were 11 to 38% too small, and those of square-planar gold(III) up to 1.9 mm/s off, most of all where the measured one is near zero."}, "notes": ["Spin–orbit coupling is left out, which can move the gradients at and beside Au. In our tests it moved some heavy elements' by next to nothing, and Bi's in Bi₂Se₃ by over half."], "caution": "The crystal's structure or ground state is in some doubt; see the notes after the results.", "structure": {"cell": {"a": 3.992, "b": 11.963, "c": 8.053}, "sites": [["Pd", "4k", 0, 0, 0.25], ["Pd", "8n", 0, 0.3336, 0.2498], ["Ag", "2b", 0.5, 0, 0], ["Ag", "4i", 0, 0.1669, 0], ["Ag", "4j", 0, 0.167, 0.5], ["Au", "2c", 0.5, 0, 0.5]], "relaxed_in": "r²SCAN", "starting_structure": "a calculated one from the Alexandria database"}, "values": {"sites": {"Au": {"isomer_shift_mm_per_s": null, "quadrupole_splitting_mm_per_s": -0.47, "Vzz_1e21_V_per_m2": -4.41, "asymmetry": 0.13, "Vzz_axis": "along c"}}}, "ground_state": {"method": "r²SCAN", "program": "dft", "energy_above_hull_meV_per_atom": 15, "magnetic_order": "none"}, "notes_on_the_results": {"notes": ["The parameters are for atoms at rest. Velocities are for the γ ray of 77.3 keV. The splitting has the sign of eQVzz, for the ground level's tabulated quadrupole moment Q of +547 mb (Stone, IAEA, INDC(NDS)-0833, 2021).", "At Au the isomer shift comes out as +1.01 mm/s.", "By Löwdin's projections in the DFT code, Au's d orbitals hold 9.75 electrons, and dxy + dx²−y² − (dxz + dyz)/2 − dz² is 0.00, with z along the axis of Vzz. These counts move charge from anions to cations, so they compare only between sites with like neighbours, and to about 0.03 electron. A positive imbalance makes Vzz more positive, but uneven p orbitals, which aren't counted, often outweigh it.", "The isomer shift is against a source in Pt, from the density at the nucleus by a straight line that is fitted to the measured shifts of 12 sites. It misses those by nearly a fifth of their range, so the shift isn't given as a value.", "The remaining notes are on the crystal's structure and ground state.", "Another structure of this formula, one from OQMD in space group C2/m, lies 13 meV per atom below the crystal."]}, "run_times": {"this_property": ["r²SCAN single point with electric field gradients (12 atoms, 960 k-points): 47 s on 4 vCPUs (Intel Xeon).", "r²SCAN single point with electric field gradients on a coarser k-mesh as a check (12 atoms, 432 k-points): 31 s on 4 vCPUs (Intel Xeon).", "r²SCAN single point (12 atoms, 432 k-points): 86 s on 4 vCPUs (Intel Xeon).", "Together these used 11 vCPU-minutes."]}}